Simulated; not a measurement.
{"formula": "In3AlO6", "space_group": "R-3", "property": "point defect", "of": {"defect": "Sn on In's site"}, "method": {"name": "DD-RSH-CAM supercell at one k-point, with the atoms held where r²SCAN left them after a search in PBEsol, and corrected for its size", "program": "VASP 6.6.1, with our DFT code for the band gap and the permittivities, and pydefect 0.10.1 for the correction", "known_error": "Seventeen donors' levels were 0.19 eV from measured ones on average, but the six deeper than 0.1 eV were 0.4 off and the worst 1.7."}, "notes": ["Charges from +1 to −1 were calculated, in a supercell of 80 atoms whose images lie 10.5 Å apart. There, at one mean-value k-point, away from Γ, VASP relaxed ten defect structures with PBEsol, and then, with r²SCAN, the best at each charge that the defect held. A relaxation stops, often at its first step in the second functional, once it is predicted to gain under 4 meV more in the first or 8 meV in the second, and that gain is counted. One that runs out of steps may have up to 50 meV left. The size correction (after Kumagai and Oba) uses a static permittivity of 10.0 to 11.1 by axis.", "Only the nearest neighbours are listed, so longer bonds may be left out.", "The remaining notes are on the crystal's structure and ground state.", "The gap of an oxide of Zn, Cd, In or tetravalent Sn in r²SCAN is often half the real one."], "caution": "Some of these results are doubtful; see the notes after them.", "structure": {"cell": {"a": 8.851, "c": 10.459}, "sites": [["In", "18f", 0.0422, 0.267, 0.2066], ["Al", "3a", 0, 0, 0], ["Al", "3b", 0, 0, 0.5], ["O", "18f", 0.0246, 0.1979, 0.4031], ["O", "18f", 0.0265, 0.1829, 0.8877]], "relaxed_in": "r²SCAN", "starting_structure": "a calculated one from the Alexandria database"}, "values": {"host_band_gap_eV": 4.55, "stable_charges": [1, 0], "further_charges_may_be_stable": true, "transition_levels": [{"charges": "+1/0", "above_valence_band_eV": 4.52, "below_conduction_band_eV": 0.03, "kind": "shallow donor"}]}, "ground_state": {"method": "r²SCAN", "program": "our DFT code", "energy_above_hull_meV_per_atom": 25, "magnetic_order": "none"}, "notes_on_the_results": {"notes": ["VASP then ran DD-RSH-CAM on two of the defect's structures and on the perfect cell, with the atoms held. Those are the states that were stable in r²SCAN or might become so, and the hybrid hasn't tested any other charge. The valence-band top is the perfect cell's highest level, moved by r²SCAN's step from its k-point to the true top, and the gap of 4.5 eV is DD-RSH-CAM's by our DFT code. DD-RSH-CAM's share of exact exchange falls from 100% at short range to 25% at long range, which is the inverse of the crystal's electronic permittivity, and is half way between at 0.3 Å.", "As the Fermi level rises through the gap, the defect's charge goes from +1 to 0. (+1/0) is shallow: no deeper state of its electron was found, and a hydrogen-like model with a calculated band mass of 0.25 free-electron masses binds it by roughly 0.03 eV. No negative state was found to be stable in the gap.", "Counting from the valence-band top, the study from r²SCAN's energies, in HSE06's gap of 3.3 eV, has (+1/0) shallow, about 0.03 eV from the conduction-band bottom by a hydrogen-like model.", "At a charge of +1, it has 6 O at 2.05 to 2.15 Å, where In had 6 O at 2.13 to 2.26 Å.", "In DD-RSH-CAM some of the charge is in a band at a charge of 0, so that state is left out.", "At a charge of −1 the extra electrons spread widely from each of the search's usual starting structures that settled in PBEsol, whose conduction band lies too low. So four distorted starting structures were relaxed again at a k-point where that band lies 1.26 eV higher. None gave a settled structure with those electrons localised in the gap. A DX centre isn't ruled out.", "These further numbers aren't settled. A state at a charge of 0 isn't counted, since some of the charge is in a band. If it is counted, then by DD-RSH-CAM's own states, at +1 and 0, (+1/0) lies 0.15 eV inside the conduction band. The energy of so spread an electron depends on the cell. At its one k-point, the perfect crystal's lowest empty level lies 0.84 eV above the conduction-band bottom, and the electron gains up to 0.45 eV by exchange with itself.", "A shallow level's depth isn't the hybrid's own, since the model takes its mass and permittivity from the study in r²SCAN. In our tests on nine oxides of Zn, Cd or main-group metals, DD-RSH-CAM's gap was always wider than the measured one, by 0.7 eV on average. So this gap may be too wide, and levels may lie nearer one edge or both than is given."]}, "run_times": {"this_property": ["Our DFT code, r²SCAN DFPT permittivity and Born charges with their ground state (20 atoms, 81 k-points, further k-points of its own for the field's response): 4 s on one H100 GPU.", "Our DFT code, RPA@r²SCAN dielectric matrix at one q-point with its ground state (20 atoms, 4 k-points, 987 empty bands, 150 eV screening cutoff): 19 s on 16 vCPUs (AMD EPYC).", "Our DFT code, DD-RSH-CAM single point (20 atoms, 54 k-points): 61 s on 16 vCPUs (AMD EPYC).", "Our DFT code, DD-RSH-CAM's screened stand-in single point with band energies (20 atoms, 54 k-points, bands at 2 k-points): 83 s on 16 vCPUs (Intel Xeon).", "Our DFT code, r²SCAN single point (20 atoms, 54 k-points): 8 s on 4 vCPUs (AMD EPYC).", "Our DFT code, HSE06 single point with band energies (20 atoms, 54 k-points, bands at 2 k-points): 81 s on 16 vCPUs (AMD EPYC).", "Our DFT code, r²SCAN single point with band energies (20 atoms, 81 k-points, bands at 4 k-points): 9 s on 4 vCPUs (AMD EPYC).", "Our DFT code, r²SCAN DFPT Γ-point phonons, permittivity and Born charges with their ground state (20 atoms, 81 k-points, further k-points of its own for the field's response): 68 s on 16 vCPUs (AMD EPYC).", "pydefect, finite-size charge corrections, 11 runs: 2 to 3 s each on 4 vCPUs, summing to 23 s.", "Its runs, timed or not, include those on the perfect crystal, and the semilocal search for the defect's structures."]}}